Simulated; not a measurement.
{"formula": "InVO4", "space_group": "P2/c", "property": "point defect", "of": {"defect": "O vacancy", "site": ["O", "4g", 0.2897, 0.4032, 0.0441]}, "method": {"name": "HSE06 supercell at one k-point, with the atoms held where r²SCAN left them after a search in PBEsol, and corrected for its size", "program": "VASP 6.6.1, with our DFT code for the band gap and the permittivities, and pydefect 0.10.1 for the correction", "known_error": "Seven anion vacancies' levels were 0.5 eV from measured ones on average."}, "notes": ["In such a compound of V, HSE06's gap may be too wide as well as too narrow, and the levels' depths err with it.", "The remaining notes are on the crystal's structure and ground state.", "A real form can lie above another if it is made at high pressure or temperature. DFT can also misrank two forms, as r²SCAN puts rutile above anatase, and hcp Co above bcc.", "The gap in r²SCAN is typically 20 to 30% too narrow, by our tests."], "caution": "Some of these results are doubtful; see the notes after them.", "values": {"host_band_gap_eV": 3.04, "stable_charges": [2, 1, 0], "further_charges_may_be_stable": true, "transition_levels": [{"charges": "+2/+1", "above_valence_band_eV": 1.99, "below_conduction_band_eV": 1.04}, {"charges": "+1/0", "above_valence_band_eV": null, "below_conduction_band_eV": null}]}, "structure": {"cell": {"a": 4.737, "b": 5.632, "c": 4.942, "beta": 92.15}, "sites": [["In", "2e", 0, 0.2005, 0.25], ["V", "2f", 0.5, 0.6809, 0.25], ["O", "4g", 0.2515, 0.1235, 0.611], ["O", "4g", 0.2897, 0.4032, 0.0441]], "relaxed_in": "r²SCAN", "starting_structure": "a calculated one from the Materials Project"}, "ground_state": {"method": "r²SCAN", "program": "our DFT code", "energy_above_hull_meV_per_atom": 57, "magnetic_order": "none"}, "notes_on_the_results": {"notes": ["Charges from +2 to 0 were calculated, in a supercell of 96 atoms whose images lie 11.0 Å apart. There, at one mean-value k-point, away from Γ, VASP relaxed seven defect structures with PBEsol, and then, with r²SCAN, the best at each charge that the defect held. A relaxation stops, often at its first step in the second functional, once it is predicted to gain under 4 meV more in the first or 8 meV in the second, and that gain is counted. One that runs out of steps may have up to 50 meV left. The size correction (after Kumagai and Oba) uses a static permittivity of 19 to 47 by axis. Of two sites it is on the one that is lowest at a charge of +2, by 0.09 eV in PBEsol. Its other charges were started only there, and on another site its levels may differ.", "VASP then ran HSE06 on four of the defect's structures and on the perfect cell, with the atoms held. Those are the states that were stable in r²SCAN or might become so, and the hybrid hasn't tested any other charge. The valence-band top is the perfect cell's highest level, moved by r²SCAN's step from its k-point to the true top, and the gap of 3.0 eV is HSE06's by our DFT code.", "As the Fermi level rises through the gap, the defect's charge goes from +2 to +1, then 0. (+2/+1) lies 1.99 eV above the valence-band top and 1.04 eV below the conduction-band bottom. (+1/0) isn't settled: at a charge of 0, a further electron may well be held like the one before it, but this method can't show by how much. It isn't known whether the defect can turn negative.", "Counting from the valence-band top, the study from r²SCAN's energies, in the same gap, has (+2/+1) at 2.42 eV; (+1/0) at 2.59 eV. That study's energy at a charge of +1 isn't plain r²SCAN's, whose self-interaction tends to spread a carrier. The trapped electron's energy is taken from its orbital, as calculated in the same structure without that carrier.", "At a charge of +2, its 2 nearest V (at first 1.85 to 2.10 Å away) move about 0.2 Å outwards, and its nearest In (at first 2.08 Å away) moves about 0.2 Å outwards. At a charge of +1, with one unpaired electron and 87% of the atoms' spin on one V, its 2 nearest V (at first 1.85 to 2.10 Å away) move about 0.2 Å outwards, and its nearest In (at first 2.08 Å away) moves about 0.2 Å outwards.", "At a charge of +1, HSE06 leaves a force of 1.0 eV/Å, net of any in the perfect cell, on an atom, so that state might gain up to some tenths of an eV by relaxing. With self-interaction taken out, the study in r²SCAN traps an electron 0.61 eV from the conduction-band bottom, at a charge of +1. Methods can differ by half an eV or more on such a carrier, even on one structure.", "These further numbers aren't settled. By HSE06's own states, at +2, +1 and 0, (+1/0) lies 0.25 eV inside the conduction band.", "The remaining notes are on the crystal's structure and ground state.", "The crystal lies 57 meV per atom above another structure of this formula, a measured one (COD 2106117) in space group Cmcm."]}, "run_times": {"this_property": ["Our DFT code, r²SCAN single point (12 atoms, 72 k-points): 10 s on 4 vCPUs (AMD EPYC).", "Our DFT code, HSE06 single point with band energies (12 atoms, 72 k-points, bands at 2 k-points): 41 s on 16 vCPUs (AMD EPYC).", "Our DFT code, r²SCAN single point with band energies (12 atoms, 160 k-points, bands at 4 k-points): 9 s on 4 vCPUs (AMD EPYC).", "Our DFT code, r²SCAN DFPT Γ-point phonons, permittivity and Born charges with their ground state (12 atoms, 108 k-points, further k-points of its own for the field's response): 29 s on 16 vCPUs (AMD EPYC).", "pydefect, finite-size charge corrections, 14 runs: 2 to 5 s each on 4 vCPUs, summing to 37 s.", "Its runs, timed or not, include those on the perfect crystal, and the semilocal search for the defect's structures."]}}